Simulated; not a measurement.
{"formula": "ErPS", "space_group": "Pnma", "property": "band gap under pressure", "method": {"name": "r²SCAN, from cells of slightly less and more volume with the shape and atoms relaxed, at 0 K", "program": "our DFT code", "known_error": "In our tests of r²SCAN on nine mostly stiff crystals without moments, the gap's dE/d ln V was on average 1.0 eV from the measured one and its dE/dP 7 meV per GPa, though a soft crystal's error per GPa can be many times that; none of those tests used our PAW files with 4f in the core."}, "notes": ["With 4f held in the core, the band edges are those of the other electrons, and the real crystal may have a 4f level between them.", "The remaining notes are on the crystal's structure and ground state.", "Er is calculated as trivalent, with its 4f electrons held in the core, so their moment and levels are left out. Its PAW file is pslibrary's, regenerated with an added f projector that was set by agreement with VASP."], "caution": "The crystal's structure or ground state is in some doubt; see the notes after the results.", "values": {"gap_slope_with_pressure_meV_per_GPa": -58.9, "gap_slope_with_log_volume_eV": 5.33, "least_direct_gap_slope_with_log_volume_eV": 5.23, "hydrostatic_bulk_modulus_GPa": 90.5}, "structure": {"cell": {"a": 5.305, "b": 5.275, "c": 16.562}, "sites": [["Er", "4c", 0.0124, 0.25, 0.1464], ["Er", "4c", 0.4853, 0.25, 0.8618], ["P", "8d", 0.208, 0.5364, 0.9974], ["S", "4c", 0.009, 0.25, 0.3156], ["S", "4c", 0.4867, 0.25, 0.6889]], "relaxed_in": "r²SCAN", "starting_structure": "a calculated one from the Materials Project"}, "ground_state": {"method": "r²SCAN", "program": "our DFT code", "energy_above_hull_meV_per_atom": 0, "band_gap_eV": 0.33, "magnetic_order_without_4f_moments": "none"}, "notes_on_the_results": {"notes": ["With 1% less and more volume (steps of 0.01 in ln V), and the shape and atoms relaxed, the pressure changes by +0.92 and −0.89 GPa, which is a bulk modulus of 90.5 GPa. Each 1% of volume changes a by 0.35%, b by 0.32% and c by 0.34%.", "The r²SCAN gap changes by −56 meV when squeezed and by +51 meV when stretched, so dE/d ln V is 5.33 eV and dE/dP is −58.9 meV per GPa.", "The least direct gap changes by −55 meV when squeezed and by +49 meV when stretched, so its dE/d ln V is 5.23 eV and its dE/dP is −57.8 meV per GPa.", "The remaining notes are on the crystal's structure and ground state.", "Learned potentials relaxed some other structures of this formula and put them higher, and DFT didn't calculate them, so one may still be lower.", "In r²SCAN, a gap as narrow as this crystal's is often half the real one, or less."]}, "run_times": {"this_property": ["Our DFT code, r²SCAN relaxation in a fixed cell, 6 runs (24 atoms, 100 k-points): from 17 s (2 steps) to 36 s (5 steps) on 16 vCPUs (AMD EPYC), summing to 2.6 min.", "Our DFT code, r²SCAN single point with band energies, 3 runs (24 atoms, 50 k-points, bands at 49 k-points): 15 to 17 s each on 16 vCPUs (AMD EPYC), summing to 48 s.", "Together these used 55 vCPU-minutes."]}}